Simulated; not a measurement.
{"formula": "PbZrO3", "space_group": "Pbam", "property": "a dopant's or impurity's charge states, levels and formation energy", "of": {"defect": "Ca on Pb's site", "site": ["Pb", "4h", 0.1936, 0.1242, 0.5]}, "series": ["Guests on Pb's site in PbZrO3 (Pbam)", "Ca on Pb's site in different crystals"], "results": {"r²SCAN": {"method": {"name": "r²SCAN supercell at one k-point, searched from several starting structures in PBEsol, corrected for its size, and set against HSE06's band edges, with the energies of the states that are stable or nearly so from a larger supercell of 160 atoms", "program": "VASP 6.6.1 for the supercells and the alignment of the band edges, and our DFT code for the host's permittivities, gap in HSE06 and competing phases, with our own scripts for the search, the relaxations and the size correction", "known_error": "As it's run here, against 16 measured levels of s and p elements on a site (12 in Si or Ge), this method was 0.09 eV off on average, or 7% of the gap (34% at worst), where guessing mid-gap is 31% off. That passed our mark. It gave no value for 2 more. The tests of the method as it's run here weren't blind: the calculation, and our rules for which values count, were refined after results on those cases had been seen, though nothing was fitted to them. Localised holes have come out as much as 0.8 eV too deep, which for Zn in Ga₂O₃ was 108% of the measured depth. Formation energies were checked only for 8 interstitial 3d metals in Si, and were 0.43 eV (16%) from measured ones on average, and mostly too low.", "formation_energies": "They are VASP's, all lowered by 0.01 eV, which is our DFT code's difference from it on single points at a charge of 0, each with its own elements. That is because VASP's PAW files here are lighter."}, "values": {"host_band_gap_in_HSE06_eV": 3.85, "stable_charges": null, "transition_levels": [{"charges": "+1/0", "above_valence_band_eV": null, "below_conduction_band_eV": null}, {"charges": "0/-2", "above_valence_band_eV": 3.7, "below_conduction_band_eV": 0.15}], "formation_energy_with_fermi_level_at_valence_band_top_eV": {"+1": null, "0": 0.19, "-1": 4.3, "-2": 7.6}, "formation_energy_with_fermi_level_in_mid_gap_eV": 0.19, "growth_for_these_energies": {"favours_the_defect": "most", "chemical_potentials_from_elements_at_0_K_eV": {"Ca": -5.67, "Pb": -1.39}, "in_equilibrium_with": ["the phases into which the crystal would decompose, in its place", "solid PbO from the Materials Project", "solid Ca₂Zr₇O₁₆ (structure by analogy)", "solid ZrO₂ from the Materials Project"]}, "unpaired_electrons": {"+1": 1, "0": 0, "-2": 0}, "capture_of_a_carrier": {"charge_before": -2, "captures": "hole", "zero_phonon_line_eV": 3.3, "relaxation_energy_eV": 0.84, "mean_phonon_energy_meV": 42, "huang_rhys_factor": null, "classical_barrier_to_nonradiative_capture_eV": 1.81, "emission_peak_if_radiative_eV": 2.46, "emission_width_at_300_K_eV": 0.54}}, "bader_charges": {"method": "Bader's partition of r²SCAN's density in our DFT code, on VASP's structures and spins, in units of e. They are usually much smaller than formal charges.", "by_the_cell's_charge": {"0": {"guest": 1.63, "atom_that_it_replaces": 1.38, "nearest_neighbours": [{"element": "O", "count": 7, "mean_charge": -1.37, "in_the_perfect_crystal": -1.35}]}, "−2": {"guest": 1.61, "atom_that_it_replaces": 1.38, "nearest_neighbours": [{"element": "O", "count": 7, "mean_charge": -1.38, "in_the_perfect_crystal": -1.35}]}}}, "second_code": {"method": "Our DFT code repeated the stable states in r²SCAN as single points on VASP's structures and spins, with its own PAW files and its own energies of the elements. It then searched each for a lower electronic state, with the spin free and the atoms held. The structures, the band edges, any change in a larger supercell and any hydrogen-like estimate are taken from the first calculation, so those aren't checked. For a localised carrier only the closed shell at its structure was repeated, since its energy is taken from that.", "levels_above_valence_band": {"(0/−2)": {"VASP_eV": 3.7, "dft_eV": 3.7, "difference_as_percent_of_the_gap": -0.1}}, "formation_energy_from_the_elements_in_mid_gap": {"VASP_eV": -4.07, "dft_eV": -4.08, "difference_as_percent": -0.2}, "search_by_charge": {"0": "It found no state more than 0.05 eV lower.", "−2": "It found no state more than 0.05 eV lower."}}}, "HSE06": {"method": {"name": "HSE06 supercell at one k-point, with the atoms relaxed from where r²SCAN left them after a search in PBEsol, and corrected for its size, with r²SCAN's changes of energy in a larger supercell of 160 atoms", "program": "Our DFT code, after the semilocal runs in VASP 6.6.1, with our own scripts for the search, the relaxations and the size correction", "known_error": "As it's run here, against 18 measured levels of s and p elements on a site (13 in Si or Ge), this method was 0.08 eV off on average, or 9% of the gap (36% at worst), and mostly too high, where guessing mid-gap is 32% off. That passed our mark. The tests of the method as it's run here weren't blind: the calculation, and our rules for which values count, were refined after results on those cases had been seen, though nothing was fitted to them. It usually binds a localised hole less deeply than the study in r²SCAN does."}, "values": {"host_band_gap_eV": 3.93, "stable_charges": [2, 0, -2], "transition_levels": [{"charges": "+2/0", "above_valence_band_eV": 0.42, "below_conduction_band_eV": 3.51}, {"charges": "0/-2", "above_valence_band_eV": 3.75, "below_conduction_band_eV": 0.18}]}}, "DD-RSH-CAM": {"method": {"name": "DD-RSH-CAM supercell at one k-point, with the atoms relaxed from where r²SCAN left them after a search in PBEsol, and corrected for its size, with r²SCAN's changes of energy in a larger supercell of 160 atoms", "program": "Our DFT code, after the semilocal runs in VASP 6.6.1, with our own scripts for the search, the relaxations and the size correction", "known_error": "As it's run here, against 16 measured levels of s and p elements on a site (13 in Si or Ge), this method was 0.10 eV off on average, or 10% of the gap (42% at worst), and mostly too high, where guessing mid-gap is 31% off. That passed our mark. It gave no value for 2 more. The tests of the method as it's run here weren't blind: the calculation, and our rules for which values count, were refined after results on those cases had been seen, though nothing was fitted to them. Localised holes have come out over 1 eV too deep, which for Li in MgO is over 150% of the measured depth."}, "values": {"stable_charges": null, "transition_levels": null}}}, "formation_energy_from_the_elements_in_mid_gap": {"about": "The guest comes from its element at 0 K, and any atom that it replaces returns to its own, so no compound limits their chemical potentials. The Fermi level is in the middle of HSE06's gap, and each method has its own lowest charge there. The elements have r²SCAN's structures and magnetic orders in each method, but for weak moments and moves worth under 0.05 eV, and any change that r²SCAN found in a larger supercell is added in each. Unless it's noted otherwise, the r²SCAN and rev-vdW-DF2 values are VASP's, shifted by our DFT code's difference from it on single points in r²SCAN. The HSE06 value comes from the same code and supercells as its levels, with no dispersion forces. The rev-vdW-DF2 value comes from single points in VASP on r²SCAN's structures and spins, at each charge within 0.5 eV of the lowest in r²SCAN. HSE06's and rev-vdW-DF2's formation energies haven't been checked against measurements.", "r²SCAN": {"program": "VASP, shifted towards our DFT code", "charge": 0, "energy_eV": -4.08}, "HSE06": {"program": "our DFT code", "charge": 0, "energy_eV": -4.13, "by_charge_with_fermi_level_at_valence_band_top_eV": {"+2": -4.96, "0": -4.13, "−2": 3.37}}, "rev-vdW-DF2": {"program": "VASP, shifted towards our DFT code", "charge": 0, "energy_eV": -3.95}, "agreement": {"on_the_sign": "they agree", "spread_eV": 0.18, "spread_as_percent_of_the_mean_size": 4}}, "explaining_quantities": {"about": "These are for the first supercell, and the charges that came out stable, except those whose energy is only an estimate. Each functional relaxes from the last one's structure, and stops once it's predicted to gain under 8 meV more (16 in r²SCAN, after its first step), so distances may be a few hundredths of an Å off its own minimum, or still the last one's. One k-point can split bonds that should be equal, by as much as 6% for a soft centre in a narrow gap, and so a splitting of that size doesn't show a real distortion. A guest's move off its site may be false too. Orbitals are Kohn–Sham ones at the supercell's one k-point, which misses the band edges, and count from that functional's own valence-band top with no correction for the cell's charge, so they aren't transition levels. The nearest atoms needn't all be bonded.", "host_band_edges_on_r²SCAN's_structure_with_the_mean_potentials_aligned": {"r²SCAN": {"valence_band_top_eV": 0.0, "conduction_band_bottom_eV": 3.27}, "HSE06": {"valence_band_top_eV": -0.44, "conduction_band_bottom_eV": 3.41}}, "host_static_permittivity_in_r²SCAN_principal_values": [45.6, 101.4, 156.6], "r²SCAN": {"moments_and_shares": "within VASP's atomic spheres", "nearest_atoms_of_the_replaced_atom_Å": {"O": [2.51, 2.51, 2.51, 2.65, 2.83, 2.83, 3.01, 3.01]}, "by_charge": {"+1": {"is_settled": false, "nearest_atoms_Å": {"O": [2.46, 2.48, 2.5, 2.55, 2.6, 2.69, 2.72, 2.97]}, "guest_off_its_site_Å": 0.1, "largest_move_of_a_host_atom_Å": 0.35, "percent_of_the_trapped_carrier_on_the_guest": 0}, "0": {"is_settled": false, "nearest_atoms_Å": {"O": [2.45, 2.45, 2.47, 2.49, 2.6, 2.75, 2.8, 3.02]}, "guest_off_its_site_Å": 0.12, "largest_move_of_a_host_atom_Å": 0.26, "the_cell's_moment_μB": 0, "highest_filled_orbital": {"eV": -0.19, "percent_on_the_guest": 0}, "lowest_empty_orbital": {"eV": 3.88, "percent_on_the_guest": 0}}, "-2": {"is_settled": false, "nearest_atoms_Å": {"O": [2.31, 2.43, 2.45, 2.45, 2.66, 2.67, 2.73, 2.89]}, "guest_off_its_site_Å": 0.11, "largest_move_of_a_host_atom_Å": 0.91, "the_cell's_moment_μB": 0, "highest_filled_orbital": {"eV": 2.26, "percent_on_the_guest": 1}, "lowest_empty_orbital": {"eV": 3.54, "percent_on_the_guest": 0}}}}, "HSE06": {"moments_and_shares": "Hirshfeld's and Voronoi's, in our DFT code", "nearest_atoms_of_the_replaced_atom_Å": {"O": [2.46, 2.5, 2.5, 2.69, 2.81, 2.81, 3.04, 3.04]}, "by_charge": {"+2": {"nearest_atoms_Å": {"O": [2.46, 2.48, 2.55, 2.59, 2.72, 3.07, 3.12]}, "guest_off_its_site_Å": 0.19, "largest_move_of_a_host_atom_Å": 0.67, "the_cell's_moment_μB": 0, "highest_filled_orbital": {"eV": -0.18, "percent_on_the_guest": 0}, "lowest_empty_orbital": {"eV": 2.14, "percent_on_the_guest": 0}}, "0": {"nearest_atoms_Å": {"O": [2.48, 2.49, 2.49, 2.58, 2.73, 2.84, 3.05]}, "guest_off_its_site_Å": 0.11, "largest_move_of_a_host_atom_Å": 0.25, "the_cell's_moment_μB": 0, "highest_filled_orbital": {"eV": -0.27, "percent_on_the_guest": 0}, "lowest_empty_orbital": {"eV": 4.54, "percent_on_the_guest": 0}}, "-2": {"nearest_atoms_Å": {"O": [2.3, 2.44, 2.44, 2.46, 2.64, 2.68, 2.71, 2.94]}, "guest_off_its_site_Å": 0.1, "largest_move_of_a_host_atom_Å": 0.92, "the_cell's_moment_μB": 0, "highest_filled_orbital": {"eV": 2.45, "percent_on_the_guest": 0}, "lowest_empty_orbital": {"eV": 4.2, "percent_on_the_guest": 0}}}}, "DD-RSH-CAM": {"moments_and_shares": "Hirshfeld's and Voronoi's, in our DFT code", "nearest_atoms_of_the_replaced_atom_Å": {"O": [2.39, 2.56, 2.56, 2.65, 2.72, 2.72]}, "by_charge": {"+2": {"is_settled": false, "nearest_atoms_Å": {"O": [2.41, 2.45, 2.49, 2.51, 2.64, 2.69, 3.01]}, "guest_off_its_site_Å": 0.18, "largest_move_of_a_host_atom_Å": 0.7, "the_cell's_moment_μB": 0, "highest_filled_orbital": {"eV": -0.27, "percent_on_the_guest": 0}, "lowest_empty_orbital": {"eV": 2.88, "percent_on_the_guest": 0}}, "0": {"is_settled": false, "nearest_atoms_Å": {"O": [2.39, 2.45, 2.53, 2.53, 2.54, 2.64, 2.93]}, "guest_off_its_site_Å": 0.1, "largest_move_of_a_host_atom_Å": 0.22, "the_cell's_moment_μB": 0, "highest_filled_orbital": {"eV": -0.37, "percent_on_the_guest": 0}, "lowest_empty_orbital": {"eV": 5.01, "percent_on_the_guest": 0}}, "-2": {"is_settled": false, "nearest_atoms_Å": {"O": [2.29, 2.39, 2.39, 2.56, 2.6]}, "guest_off_its_site_Å": 0.24, "largest_move_of_a_host_atom_Å": 1.02, "the_cell's_moment_μB": 0, "highest_filled_orbital": {"eV": 2.56, "percent_on_the_guest": 0}, "lowest_empty_orbital": {"eV": 4.87, "percent_on_the_guest": 0}}}}}, "structure": {"host": {"relaxed_in": "r²SCAN", "relaxed_by": "our DFT code", "cell": {"a": 5.916, "b": 11.826, "c": 8.22}, "sites": [["Pb", "4g", 0.2027, 0.1301, 0], ["Pb", "4h", 0.1936, 0.1242, 0.5], ["Zr", "8i", 0.2397, 0.3762, 0.2504], ["O", "4e", 0, 0, 0.2963], ["O", "4f", 0, 0.5, 0.2687], ["O", "4g", 0.1987, 0.9032, 0], ["O", "4h", 0.2235, 0.8446, 0.5], ["O", "8i", 0.0328, 0.2382, 0.2205]], "starting_structure": "a measured one from the Crystallography Open Database"}, "defect_in_r²SCAN": {"supercell_vectors_Å": [[-5.916, 0.0, 8.22], [5.916, 0.0, 8.22], [0.0, 11.826, 0.0]], "the_16_nearest_atoms_from_the_guest_by_charge_Å": {"+1, not settled": [["O", 0.58, 2.39, -0.06], ["O", -1.1, -1.54, -1.61], ["O", -2.48, 0.33, -0.05], ["O", -0.81, 1.15, 2.12], ["O", -1.27, -1.68, 1.51], ["O", 1.61, -1.32, 1.71], ["O", -0.88, 1.22, -2.27], ["O", 1.79, -1.45, -1.87], ["Zr", -2.67, -0.07, 1.98], ["Zr", -2.63, -0.04, -2.08], ["O", 0.19, -3.43, -0.07], ["O", 2.11, 1.63, 2.22], ["O", 3.46, 0.31, -0.06], ["O", 2.04, 1.56, -2.38], ["Zr", 0.31, 2.9, 1.98], ["Zr", 0.33, 2.89, -2.09]], "0, not settled": [["O", -2.43, 0.32, -0.05], ["O", 0.6, 2.38, -0.05], ["O", -1.05, -1.5, -1.67], ["O", -1.12, -1.56, 1.58], ["O", -0.8, 1.21, 2.15], ["O", -0.85, 1.26, -2.29], ["O", 1.73, -1.36, 1.74], ["O", 1.85, -1.47, -1.88], ["Zr", -2.61, -0.07, 1.99], ["Zr", -2.59, -0.05, -2.09], ["O", 0.25, -3.4, -0.06], ["O", 2.16, 1.63, 2.21], ["O", 2.08, 1.56, -2.38], ["O", 3.52, 0.32, -0.05], ["Zr", 0.35, 2.91, 1.98], ["Zr", 0.37, 2.89, -2.08]], "-2, not settled": [["O", 1.3, -0.87, 1.7], ["O", 0.6, 2.35, 0.03], ["O", -2.43, 0.3, 0.03], ["O", -1.08, -1.56, -1.55], ["O", -0.84, 1.21, -2.22], ["O", -1.21, -1.65, 1.72], ["O", -0.87, 1.25, 2.27], ["O", 1.76, -1.4, -1.82], ["Zr", -2.6, -0.11, -2.01], ["Zr", -2.6, -0.07, 2.06], ["O", 0.51, -3.33, 0.06], ["O", 2.12, 1.59, -2.24], ["Zr", 0.58, -2.82, 2.03], ["O", 3.51, 0.26, 0.04], ["Zr", 0.34, 2.89, -2.01], ["Zr", 0.38, 2.88, 2.07]]}}}, "notes": {"on all the methods": ["The perfect crystal gains by a distortion that a defect or a carrier set off in another calculation, so it is probably unstable at 0 K. These numbers count from the undistorted form, and a state whose cell has taken up that distortion comes out too low.", "Charges from +2 to −2 were calculated, in a supercell of 80 atoms whose images lie 10.1 Å apart. There, at one mean-value k-point, away from Γ, VASP relaxed 91 defect structures with PBEsol, and then, with r²SCAN, the best at each charge that the defect held. A relaxation stops, often at its first step in the second functional, once it is predicted to gain under 4 meV more in the first or 8 meV in the second (16 after its first step), and that gain is counted. One that runs out of steps may have up to 50 meV left. The size correction (after Kumagai and Oba) uses a static permittivity of 46 to 157 by axis. Of the structures in PBEsol, 40 began from random distortions on the reported site, at charges of +2, 0, −1 and −2, and 19 of these came to no usable end. Where PBEsol left other forms near the best there, the lowest few were relaxed in r²SCAN too. That stage, with its finds carried to nearby charges, lowered the first supercell's own state by 0.93 eV at +2 and 0.14 eV at −2. Since the first supercell's size can decide between close structures, one more of them, at a charge of 0, was relaxed in r²SCAN in a larger one too. No clearly lower state came of that. Each of two sites of Pb had its own search through the charges. The numbers here are for the site Pb2, on which the defect costs least in r²SCAN, to within 0.1 eV, in mid-gap.", "An electron that might trap itself beside it wasn't sought.", "An element's sites are numbered in the order in which the structure lists them.", "Every value leaves out spin–orbit coupling, which in r²SCAN narrows the host's gap by 0.29 eV (9%).", "The host was relaxed with its symmetry kept. On a coarser k-mesh that both codes took, VASP's gap with the supercell's PAW files differs from our DFT code's in HSE06 by +0.016 eV (+0.4%), and in DD-RSH-CAM by +0.048 eV (+1.1%). The conduction-band bottom is set by our DFT code's gap, so depths below it from VASP's cells would change by as much against VASP's own.", "DD-RSH-CAM's share of exact exchange comes from the electronic permittivity in r²SCAN, and wasn't made self-consistent. Fitted to the screening in the random-phase approximation on r²SCAN's bands, its inverse range is 1.36 Å⁻¹.", "The search can still miss a lower structure. In 91 settled defects of a random sample, twelve further random starting structures at each charge that they held lowered the least energy at some Fermi level by over 0.1 eV in 11, in r²SCAN's first supercell. The median of those falls was 0.4 eV (17% of the gap), and the largest 1.9 eV. Counting unstable charges too, 27 of 424 states fell by over 0.1 eV. This record's values include no such further random structures.", "At a charge of −2, the stage with random starts replaced the search's earlier state, for a gain of under 0.5 eV. That earlier state didn't go on to any larger supercell or hybrid, where it could be the lower. ", "To scale any error here, 0.1 eV is 2.6% of this crystal's gap in HSE06. The tests and other runs of ours that the methods' notes cite mostly used earlier builds of the programs."], "on r²SCAN": ["Aligned by the mean electrostatic potential, HSE06's valence-band top lies 0.45 eV below r²SCAN's, and its conduction-band bottom 0.14 eV above r²SCAN's, whose gap is 3.27 eV with the supercell's settings. Unless it is said below, a deep level stays put while those edges move, so its depth changes by that edge's shift.", "With r²SCAN, VASP also relaxed the states that are stable or nearly so in a larger supercell, of 160 atoms whose images lie 14.4 Å apart, and corrected them likewise. That changed their energies by 0.00 eV at +1 with the hole trapped, +0.05 eV at +1 with the hole trapped in another way, +0.01 eV at 0, +0.06 eV at −1 and +0.03 eV at −2. The results include those changes, while the structures and the relaxation that follows a capture are the first cell's. Any other charge takes the change of the nearest one that was repeated without a trapped carrier. Counting from the valence-band top, the first cell alone gave (+1/0) at 0.36 eV; (0/−2) at 3.69 eV. Not all of that is settled.", "The level (0/−2) takes more than one electron at once (negative U), and there the charge −1 lies 0.41 eV higher.", "At a charge of 0, it has 8 O at 2.45 to 3.02 Å, where Pb had 8 O at 2.49 to 3.01 Å. At a charge of −2, it has 8 O at 2.31 to 2.89 Å, where Pb had 8 O at 2.49 to 3.01 Å, and one O atom has moved 0.9 Å towards the defect's site. At a charge of +1 the defect has the localised hole. 28% of its orbital is on one Pb, with 46% in all on three O nearby. The Pb's 3 bonds to O, of 2.43 to 2.53 Å, shorten by between 0.10 and 0.15 Å. The Pb moves 0.20 Å relative to those neighbours.", "These energies put the crystal 34 meV per atom above its competing phases of other formulas, so it is taken as level with them, which narrows the chemical potentials' range or fixes them.", "At a charge of −2 the defect can capture a hole from the valence-band top, which frees 3.30 eV. The atoms then move, by 12.2 amu^½ Å in mass-weighted distance, and give 0.84 eV to phonons, so the emission peaks at 2.46 eV. Of that relaxation, 0.22 eV is the correction for the cell's size, mostly for the ions' polarisation beyond it. The motion and its forces are only those within the cell. By the forces that set off that motion, the phonons' mean energy is 42 meV. That makes the band 0.44 eV wide at half its height in the cold, and 0.54 eV at 300 K. The two states' parabolas cross 1.8 eV up, which is the classical barrier to capture without light. Any error in HSE06's gap passes into these energies. This capture is at the level (−1/−2), 3.30 eV above the valence-band top and 0.56 eV below the conduction-band bottom. That isn't among the levels above, since the state at a charge of −1 misses being stable by 0.41 eV where it comes nearest. In that state, with one unpaired electron and 46% of the atoms' spin on one Pb, it has 8 O at 2.44 to 2.78 Å, where Pb had 8 O at 2.49 to 3.01 Å. Stiff modes rule the phonons' mean energy, and far softer ones the atoms' motion, so that Huang–Rhys factor can't be trusted. The hole is taken from its band's edge, though by this method it first traps itself in this crystal, by perhaps 0.29 eV, which would lower the zero-phonon line by as much. In our tests of an earlier version of this method in GaN, emission peaks were 0.15 to 0.9 eV too low, or 4 to 26% of its gap.", "That near the conduction-band bottom, and at so high a charge, (0/−2) may not lie in the gap at all, given the error of the correction for the cell's size.", "The levels on the other site are only for information, and are from r²SCAN's energies in the first supercell, counted from HSE06's valence-band top. On Pb1 it costs 0.11 eV more in mid-gap, and has (+1/0) at 0.34 eV; (0/−2) at 3.65 eV.", "These further numbers aren't settled. A state at a charge of +2 isn't counted, since this method can't put a further, loosely held hole on the same footing as the trapped first one. If it is counted, then by r²SCAN's own states, at +2, 0, −1 and −2, without the trapped one, (+2/0) lies 0.49 eV above the valence-band top.", "The charge +1 may not be stable, since r²SCAN's own state with two holes binds each more deeply, so its energy and levels aren't settled.", "These numbers aren't settled, and are only for information. The charges that came out stable are +1, 0 and −2. With the Fermi level at the valence-band top, the formation energy came out at −0.17 eV at a charge of +1. A localised carrier's energy is from an orbital of the distorted cell without it, and moves with its band edge from r²SCAN to HSE06. Counted from the valence-band top, the runs put the level (+1/0) at 0.36 eV.", "O₂ is taken as no richer than at 1000 K and 1 bar, and all else is at 0 K. With the Fermi level less than 0.06 eV below the conduction-band bottom its energy is below zero, so it would form until it had pushed the Fermi level back.", "In GaN, two holes that spread as far over their neighbours as this one still came out about 0.2 eV too deep, or 6% of its gap, in the larger supercell. In such a compound of Pb, HSE06's gap may be too wide as well as too narrow, and the levels' depths err with it. The edges' error also passes into the formation energies of charged states, and of those with a shallow or localised carrier.", "The chemical potentials rest on energies at 0 K in r²SCAN, by our DFT code, of the elements, the host and any competing phases, each relaxed within its symmetry and searched for lower magnetic states in small cells. Those phases were picked from lists of known and predicted crystals by earlier calculations and learned potentials' estimates, so one may have been missed. Unmeasured cells that seem to be only the host with a little of the guest weren't counted.", "The formation energy depends only on the difference between the two chemical potentials, and other pairs may give the same.", "The potentials depend on a compound of which our lists have no measured structure. If it isn't really so stable, the defect would usually cost less.", "Between the charges 0 and −2 this Ca's Bader charge changes by only 0.02 e, so the carriers that make that difference probably lie mostly on the host's atoms.", "This Ca has its usual valence at a charge of 0, so at −2 the last electrons may be trapped on the host's atoms beside it.", "Only the nearest neighbours are listed, so longer bonds may be left out."], "on HSE06": ["Our DFT code then relaxed the perfect cell and five of the defect's structures in HSE06, on the same lattice. The perfect cell's atoms moved by up to 0.05 Å, which gained 0.08 eV, and the defect's structures were given the same moves beforehand. The valence-band top and the gap of 3.92 eV are HSE06's by our DFT code for the crystal's own cell, whose atoms were relaxed likewise, but on a k-mesh and with its symmetry kept. That widened the gap by 0.07 eV.", "At each structure's end our DFT code searched for a lower electronic state, with the net spin free. The atoms were held in that search, so it can miss a state that is lower only once they have moved. For the states that count it found none more than 0.03 eV lower.", "With r²SCAN, VASP also relaxed the states that are stable or nearly so in a larger supercell, of 160 atoms whose images lie 14.4 Å apart, and corrected them likewise. That changed their energies by 0.00 eV at +1, +0.01 eV at 0, +0.06 eV at −1 and +0.03 eV at −2. HSE06 wasn't run in that cell, and its energies at those charges are given the same changes. Any other charge takes the change of the nearest one that was repeated without a trapped carrier. Where its own hole is spread and not trapped, that state takes the change of the one without it.", "As the Fermi level rises through the gap, the defect's charge goes from +2 to 0, then −2. (+2/0) lies 0.42 eV above the valence-band top and 3.51 eV below the conduction-band bottom. It takes more than one electron at once (negative U), and there the charge +1 lies 0.29 eV higher. (0/−2) lies 3.75 eV above the valence-band top and 0.18 eV below the conduction-band bottom. It takes more than one electron at once (negative U), and there the charge −1 lies 0.47 eV higher.", "Counting from the valence-band top, the study from r²SCAN's energies, in HSE06's gap of 3.85 eV on r²SCAN's structure, has (+1/0) at 0.36 eV; (0/−2) at 3.70 eV. That study's energy at a charge of +1 isn't plain r²SCAN's, whose self-interaction tends to spread a carrier. The trapped hole's energy is taken from its orbital, as calculated in the same structure without that carrier. Not all of that study's levels are settled.", "At a charge of −2, it has 7 O at 2.30 to 2.71 Å, where Pb had 6 O at 2.45 to 2.80 Å, and one O atom has moved 0.9 Å towards the defect's site.", "The defect's own relaxation in HSE06 gained 0.05 eV at +2, 0.02 eV at +1, 0.03 eV at 0, 0.03 eV at −1 and 0.04 eV at −2. With self-interaction taken out, the study in r²SCAN traps a hole 0.36 eV from the valence-band top, at a charge of +1. Methods can differ by half an eV or more on such a carrier, even on one structure.", "The following capture's numbers are only for information, and aren't settled, since one of its two states isn't counted as stable. At a charge of +2 the defect can capture an electron from the conduction-band bottom, which frees 3.22 eV. The atoms then move, by 9.0 amu^½ Å in mass-weighted distance, and give 1.50 eV to phonons, so the emission peaks at 1.71 eV. Of that relaxation, 0.18 eV is the correction for the cell's size, mostly for the ions' polarisation beyond it. The motion and its forces are only those within the cell. By the forces that set off that motion, the phonons' mean energy is 50 meV, and so the Huang–Rhys factor is 30. That makes the band 0.65 eV wide at half its height in the cold, and 0.75 eV at 300 K. The two states' parabolas cross 0.49 eV up, which is the classical barrier to capture without light. Any error in HSE06's gap passes into these energies. This capture is at the level (+2/+1), 0.71 eV above the valence-band top and 3.22 eV below the conduction-band bottom. That isn't among the levels above, since the state at a charge of +1 misses being stable by 0.29 eV where it comes nearest. In that state, with one unpaired electron and 79% of the atoms' spin on one Pb and three O, it has 7 O at 2.47 to 2.74 Å, where Pb had 6 O at 2.45 to 2.80 Å.", "That near the conduction-band bottom, and at so high a charge, (0/−2) may not lie in the gap at all, given the error of the correction for the cell's size.", "The levels on the other site are only for information, and are from r²SCAN's energies in the first supercell, counted from HSE06's valence-band top. On Pb1 it costs 0.11 eV more in mid-gap, and has (+1/0) at 0.34 eV; (0/−2) at 3.65 eV.", "In such a compound of Pb, HSE06's gap may be too wide as well as too narrow, and the levels' depths err with it.", "This Ca has its usual valence at a charge of 0, so at −2 the last electrons may be trapped on the host's atoms beside it.", "This Ca has no valence electron left to give once the defect's charge is 0, so at +2 the further holes are on the host's atoms.", "Only the nearest neighbours are listed, so longer bonds may be left out."], "on DD-RSH-CAM": ["Our DFT code then relaxed the perfect cell and five of the defect's structures in DD-RSH-CAM, on the same lattice. The perfect cell's atoms moved by up to 0.17 Å, which gained 0.35 eV, and the defect's structures were given the same moves beforehand. The valence-band top and the gap of 4.42 eV are DD-RSH-CAM's by our DFT code for the crystal's own cell, whose atoms were relaxed likewise, but on a k-mesh and with its symmetry kept. That widened the gap by 0.08 eV. DD-RSH-CAM's share of exact exchange falls from 100% at short range to 18% at long range, which is the inverse of the crystal's electronic permittivity, and is half way between at 0.4 Å. Where a band edge is made of d levels whose shell isn't full, DD-RSH-CAM's gap can be far too wide: by 1 to 3 eV in the monoxides from MnO to NiO (Liu et al., 2020, J. Phys.: Condens. Matter 32, 015502). In our tests it is 0.7 eV too wide in TiO₂, whose shell is empty, and in LiCoO₂, whose cobalt has no moment, it is 6.5 eV where HSE06 gives 4.2.", "At each structure's end our DFT code searched for a lower electronic state, with the net spin free. The atoms were held in that search, so it can miss a state that is lower only once they have moved. For the states that count it found none more than 0.03 eV lower.", "With r²SCAN, VASP also relaxed the states that are stable or nearly so in a larger supercell, of 160 atoms whose images lie 14.4 Å apart, and corrected them likewise. That changed their energies by 0.00 eV at +1, +0.01 eV at 0, +0.06 eV at −1 and +0.03 eV at −2. DD-RSH-CAM wasn't run in that cell, and its energies at those charges are given the same changes. Any other charge takes the change of the nearest one that was repeated without a trapped carrier. Where its own hole is spread and not trapped, that state takes the change of the one without it.", "Its levels in DD-RSH-CAM aren't settled, since the perfect crystal itself gains 0.34 eV in that hybrid, on r²SCAN's lattice, by the distortion that the defect sets off.", "Counting from the valence-band top, the study from r²SCAN's energies, in HSE06's gap of 3.9 eV, has (+1/0) at 0.36 eV; (0/−2) at 3.70 eV. That puts (+1/0) 3.49 eV and (0/−2) 0.15 eV below HSE06's conduction-band bottom. That study's energy at a charge of +1 isn't plain r²SCAN's, whose self-interaction tends to spread a carrier. The trapped hole's energy is taken from its orbital, as calculated in the same structure without that carrier. Not all of that study's levels are settled.", "These further numbers aren't settled. By DD-RSH-CAM's own states, at +2, +1, 0, −1 and −2, the metastable (+1/0) lies 0.41 eV above the valence-band top, (+2/0) lies 0.68 eV above the valence-band top and (0/−2) lies 0.50 eV below the conduction-band bottom."]}, "run_times": ["HSE06 single point, with a search for lower states, in our DFT code (80 atoms): 17 s on one H100.", "HSE06 relaxation, with a search for lower states, in our DFT code (80 atoms): 17 s on one H200.", "HSE06 band edges of the host in our DFT code (40 atoms): 43 s on 16 vCPUs (AMD EPYC).", "HSE06 relaxation of the host's own cell in our DFT code (40 atoms): 519 s on 8 vCPUs (Intel Xeon).", "HSE06 band edges of the host in our DFT code (40 atoms): 272 s on 8 vCPUs (Intel Xeon).", "HSE06 relaxation, with a search for lower states, in our DFT code, 5 runs (80 atoms): 1,016 to 4,970 s each on 8 vCPUs (AMD EPYC, Intel Xeon).", "DD-RSH-CAM single point, with a search for lower states, in our DFT code (80 atoms): 790 s on 8 vCPUs (AMD EPYC).", "DD-RSH-CAM relaxation, with a search for lower states, in our DFT code, 7 runs (80 atoms): 965 to 7,286 s each on 8 vCPUs (AMD EPYC, Intel Xeon).", "DD-RSH-CAM band edges of the host in our DFT code (40 atoms): 105 s on 16 vCPUs (AMD EPYC).", "DD-RSH-CAM relaxation of the host's own cell in our DFT code (40 atoms): 431 s on 8 vCPUs (AMD EPYC).", "DD-RSH-CAM band edges of the host in our DFT code (40 atoms): 444 s on 8 vCPUs (Intel Xeon).", "HSE06 single point, with a search for lower states, in our DFT code (80 atoms): 493 s on 8 vCPUs (AMD EPYC).", "HSE06 single point of a reference in our DFT code, 2 runs (1 atoms): 13 to 18 s each on 8 vCPUs (AMD EPYC).", "r²SCAN single point, with a search for lower states, in our DFT code, 4 runs (80 atoms): 63 to 120 s each on 8 vCPUs (AMD EPYC, Intel Xeon).", "r²SCAN single point of a reference in our DFT code, 2 runs (1 atoms): 3 to 4 s each on 8 vCPUs (AMD EPYC)."]}